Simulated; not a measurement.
{"formula": "Au10Zn6Ga", "space_group": "P-31m", "property": "orbital make-up of the electronic states", "method": {"name": "r²SCAN, with Löwdin's projections of the states", "program": "our DFT code", "known_error": "In our tests on 61 crystals, our DFT code and VASP agreed within 0.05 eV on a centre and 1 point on a share nine times in ten, but another choice of orbitals often changes a share by 10 to 60% of itself, and typically moves a centre by 0.1 eV, or by 0.3 for an early metal's d and 0.7 for a metal's p."}, "notes": ["Our DFT code projects the states on free atoms' orbitals, made orthogonal by Löwdin's method, and our own script averages over energy, so counts and shares are approximate.", "A shell's centre is the mean energy of the middle 80% of its filled states, over all its element's atoms, and its marks are the means around their 10% and 90% points. Its count includes its share of the bonds, so a formally empty shell has one too.", "In our tests against measurement (in arXiv:1505.05245 and arXiv:2007.11150), r²SCAN put the d states of Zn and Cd 1.6 to 3.2 eV too high.", "Energies are from the Fermi level, and states are counted down to −12 eV, or −17 for Zn 3d, Ga 4s and Ga 4p. A shell may have gaps between its marks, so its centre is a mean and needn't be a level. Weight in a distant band can pull a mark far out, and the centre too.", "Densities of states are of both spins, and are converged to about 5%, except beside narrow peaks and in dips. Those at the Fermi level are averaged over about 0.1 eV, so beside a steep edge they take in its tail.", "These states are calculated without spin–orbit coupling, which would split Au 5d."], "caution": "Some of these results are doubtful; see the notes after them.", "values": {"filled_shells": {"Au 5d": {"electrons_per_atom": 9.8, "centre_eV": -4.85, "lower_mark_eV": -6.9, "upper_mark_eV": -3.3}, "Zn 3d": {"electrons_per_atom": 10.0, "centre_eV": -7.8, "lower_mark_eV": -8.2, "upper_mark_eV": -6.7}, "Ga 4s": {"electrons_per_atom": 1.5, "centre_eV": -6.56, "lower_mark_eV": -9.6, "upper_mark_eV": -1.4}, "Ga 4p": {"electrons_per_atom": 2.9, "centre_eV": -3.68, "lower_mark_eV": -7.7, "upper_mark_eV": -0.4}}, "states_at_the_fermi_level_per_eV_per_atom": 0.27, "mean_states_per_eV_per_atom_in_ranges_from_the_fermi_level": {"−1.5 to 0 eV": 0.28, "−0.3 to 0 eV": 0.3, "0 to 0.3 eV": 0.24, "0 to 1.5 eV": 0.23}, "shares_at_the_fermi_level_percent": {"Au 5d": 17, "Ga 4p": 12, "Ga 4s": 2, "Zn 3d": 1, "the rest": 69}, "states_at_the_fermi_level_per_eV_per_atom_of_its_element": {"Au 5d": 0.078, "Zn 3d": 0.005, "Ga 4s": 0.087, "Ga 4p": 0.53}}, "structure": {"cell": {"a": 7.684, "c": 5.472}, "sites": [["Au", "2c", "1/3", "2/3", 0], ["Au", "2d", "1/3", "2/3", 0.5], ["Au", "6k", 0.2737, 0, 0.3007], ["Zn", "6k", 0.3768, 0, 0.7876], ["Ga", "1a", 0, 0, 0]], "relaxed_in": "r²SCAN", "starting_structure": "a calculated one from the Alexandria database"}, "ground_state": {"method": "r²SCAN", "program": "our DFT code", "energy_above_hull_meV_per_atom": 44, "magnetic_order": "none"}, "notes_on_the_results": {"notes": ["Within 1.5 eV of the Fermi level the density of states, per eV and atom and averaged over about 0.1 eV, is highest (0.31) at −0.20 eV. Within 1.5 eV of the Fermi level it is lowest (0.19) at +1.35 eV.", "The rest of the states lies in shells that aren't named, such as most elements' outer s, or in no orbital, as between the atoms. At the Fermi level it is so large that the named shells are a poor description. Most metals' empty p shells aren't projected on, so their neighbours' counts and shares take in part of that weight."]}, "run_times": {"this_property": ["Our DFT code, r²SCAN single point with density of states (17 atoms, 252 k-points, 1,200-point k-mesh for the density of states): 69 s on 16 vCPUs (Intel Xeon)."]}}